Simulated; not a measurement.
{"formula": "C9H8MnO6", "space_group": "P2_1", "property": "band gap and magnetic moments under pressure", "method": {"name": "r²SCAN+rVV10, from cells of slightly less and more volume with the shape and atoms relaxed, at 0 K", "program": "dft", "known_error": "In our tests of r²SCAN on nine mostly stiff crystals without moments, the gap's dE/d ln V was on average 1.0 eV from the measured one and its dE/dP 7 meV per GPa, though a soft crystal's error per GPa can be many times that, and those tests say nothing of a magnet's slopes."}, "notes": ["Its molecules, chains or layers are only weakly bound to one another, so the modulus, and any slope per GPa, is rough.", "The remaining notes are on the crystal's structure and ground state.", "Without a U, the gap in r²SCAN+rVV10 of a compound with moments on an open d shell can be several times too narrow.", "r²SCAN+rVV10 can choose the wrong magnetic order, or give one to a crystal that really has none."], "structure": {"cell": {"a": 5.068, "b": 9.323, "c": 9.577, "beta": 87.67}, "sites": [["Mn", "2a", 0.2191, 0.0066, 0.4474], ["H", "2a", 0.0286, 0.7923, 0.6107], ["H", "2a", 0.1215, 0.6836, 0.033], ["H", "2a", 0.2197, 0.3625, 0.4519], ["H", "2a", 0.1715, 0.6187, 0.2742], ["H", "2a", 0.1629, 0.2213, 0.1626], ["H", "2a", 0.4061, 0.7127, 0.1648], ["H", "2a", 0.4367, 0.0571, 0.0643], ["H", "2a", 0.4879, 0.9081, 0.8493], ["C", "2a", 0.0219, 0.2692, 0.9603], ["C", "2a", 0.0423, 0.3576, 0.8428], ["C", "2a", 0.1856, 0.2894, 0.0713], ["C", "2a", 0.239, 0.4644, 0.8343], ["C", "2a", 0.2863, 0.5657, 0.7151], ["C", "2a", 0.289, 0.7169, 0.2632], ["C", "2a", 0.3819, 0.3935, 0.0647], ["C", "2a", 0.4089, 0.4771, 0.9455], ["C", "2a", 0.4852, 0.7247, 0.3778], ["O", "2a", 0.046, 0.385, 0.4151], ["O", "2a", 0.095, 0.6051, 0.6415], ["O", "2a", 0.1204, 0.8403, 0.2668], ["O", "2a", 0.3633, 0.1188, 0.6165], ["O", "2a", 0.5167, 0.6127, 0.6943], ["O", "2a", 0.5077, 0.3344, 0.5453]], "relaxed_in": "r²SCAN+rVV10", "starting_structure": "a measured one from the Crystallography Open Database"}, "values": {"gap_slope_with_pressure_meV_per_GPa": -125, "gap_slope_with_log_volume_eV": 2.33, "least_direct_gap_slope_with_log_volume_eV": 2.37, "log_moment_slope_with_log_volume": 0.0, "hydrostatic_bulk_modulus_GPa": 18.6}, "ground_state": {"method": "r²SCAN+rVV10", "program": "dft", "energy_above_hull_meV_per_atom": 181, "band_gap_eV": 2.33, "magnetic_order": "antiferromagnetic"}, "notes_on_the_results": {"notes": ["With 2% less and more volume (steps of 0.02 in ln V), and the shape and atoms relaxed, in the same magnetic order, the pressure changes by +0.41 and −0.34 GPa, which is a bulk modulus of 18.6 GPa. Each 1% of volume changes a by 0.28%, b by 0.39% and c by 0.31%, and the angles too.", "The r²SCAN+rVV10 gap changes by −48 meV when squeezed and by +45 meV when stretched, so dE/d ln V is 2.33 eV and dE/dP is −124.9 meV per GPa.", "The least direct gap changes by −48 meV when squeezed and by +46 meV when stretched, so its dE/d ln V is 2.37 eV and its dE/dP is −127.2 meV per GPa.", "The integral of the spin density's size, which is 0.21 μB per atom, changes by +0.01% when squeezed and by −0.01% when stretched, so d ln m/d ln V is 0.00.", "The remaining notes are on the crystal's structure and ground state.", "Its volume ends 8% smaller than in the measured structure from which it began. The calculation leaves out thermal and zero-point expansion."]}, "run_times": {"this_property": ["r²SCAN+rVV10 relaxation in a fixed cell, 9 runs (96 atoms, 54 k-points, spin-polarised): from 2.1 min (4 steps) to 4.7 min (10 steps) on 16 vCPUs (AMD EPYC), summing to 30 min.", "r²SCAN+rVV10 single point with band energies, 3 runs (96 atoms, 54 k-points, spin-polarised): from 98 s (bands at 35 k-points) to 4.0 min (bands at 67 k-points) on 16 vCPUs, summing to 9.4 min.", "Together these used 10 vCPU-hours."]}}